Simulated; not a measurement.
{"formula": "RbNaCd3O4", "space_group": "Cm", "property": "refractive index and optical absorption", "method": {"name": "r²SCAN by independent particles, moved to HSE06's gap, without excitons, local fields, phonons or spin–orbit coupling", "program": "dft", "known_error": "In our tests on 54 crystals with direct gaps over 1.2 eV, it missed the refractive index measured below the gap by 3% on average, while Abbe numbers were about a quarter too high, and absorption near the edge was often only half the measured."}, "notes": ["The onsets share the error of HSE06's gap. In our tests on 31 oxides and halides of Zn, Cd, Ga, In, Ge, Sn or Sb, HSE06's gap was nearly always narrower than the measured one, by 0.55 eV on average.", "The remaining notes are on the crystal's structure and ground state.", "The gap of an oxide of Zn, Cd, In or tetravalent Sn in r²SCAN is often half the real one."], "caution": "Some of these results are doubtful; see the notes after them.", "values": {"refractive_index_at_long_wavelengths": 2.01, "electronic_permittivity": 4.05, "refractive_index_at_589_nm": 2.31, "refractive_index_at_589_nm_by_polarisation": {"along b": 2.25, "at 26° from c": 2.29, "at 19° from a": 2.4}, "birefringence_at_long_wavelengths": 0.093, "birefringence_at_589_nm": 0.151, "abbe_number": null, "onset_of_direct_absorption_at_1_per_μm_eV": 1.81, "onset_above_band_gap_eV": 0.03, "onset_of_direct_absorption_at_10_per_μm_eV": 2.5, "direct_absorption_at_589_nm_per_μm": 5.3, "efficiency_of_an_ideal_solar_cell_0.5_μm_thick_by_direct_absorption_percent": 25.8}, "structure": {"cell": {"a": 12.974, "b": 3.678, "c": 9.089, "beta": 135.02}, "sites": [["Rb", "2a", 0, 0, 0], ["Na", "2a", 0.186, 0, 0.5529], ["Cd", "2a", 0.3842, 0, 0.2009], ["Cd", "2a", 0.6359, 0, 0.8132], ["Cd", "2a", 0.813, 0, 0.4487], ["O", "2a", 0.2432, 0, 0.8511], ["O", "2a", 0.4084, 0, 0.6403], ["O", "2a", 0.6025, 0, 0.3507], ["O", "2a", 0.773, 0, 0.1717]], "relaxed_in": "r²SCAN", "starting_structure": "a calculated one from the Materials Project"}, "ground_state": {"method": "r²SCAN", "program": "dft", "energy_above_hull_meV_per_atom": 7, "magnetic_order": "none"}, "notes_on_the_results": {"notes": ["Every transition is moved up by 0.91 eV, which makes the least direct gap 1.78 eV, as in HSE06. That is also its band gap.", "The transition across r²SCAN's least direct gap, at Γ, is weak: its Kane energy 2|p|²/m is 0.91 eV, as a mean over polarisations. The first transition at that point whose mean Kane energy is 1 eV or more lies 0.18 eV higher.", "Some polarisation reaches 1 per μm at 1.78 eV, and at 2.08 eV all of them do, a spread of 0.30 eV. The first polarisation lies along b and the last at 18° from c, 90° apart.", "Up to 9 eV, the mean ε₂, smoothed by 0.1 eV, has peaks of 1.9 at 3.5 eV, 2.1 at 6.1 eV and 2.2 at 8.1 eV.", "Light of 589 nm lies above the direct gap, so the index there is the real part of a complex one, which we haven't tested and which can change fast with the wavelength. The mean index doesn't rise from 656 nm to 486, where it is 2.28 and 2.16, so it has no Abbe number.", "Sunlight (AM1.5G) offers 20.2 mA/cm² above the band gap of 1.78 eV, of which a film 500 nm thick on a mirror, with no reflection at its front, absorbs 19.0. With only the radiative loss of a perfect absorber with that gap, a film's efficiency would be 25.8%. That is as uncertain as the absorption near the edge.", "The shift exceeds the gap that it corrects, so the strength of the absorption near the edge is uncertain."]}, "run_times": {"this_property": ["HSE06 single point with band energies (9 atoms, 135 k-points, bands at 5 k-points): 32 s on 16 vCPUs (AMD EPYC).", "r²SCAN single point with independent-particle optics (9 atoms, 240 k-points, 83 bands, k·p interpolation between the k-points): 52 s on 4 vCPUs (AMD EPYC).", "r²SCAN single point with independent-particle optics (9 atoms, 240 k-points, 1 k-point for the optics, 13 empty bands): 47 s on 4 vCPUs (Intel Xeon).", "Together these used 15 vCPU-minutes."]}}